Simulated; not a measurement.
{"formula": "FePd5Au2", "space_group": "I4/mmm", "property": "Mössbauer parameters", "of": {"nucleus": "197Au"}, "method": {"name": "r²SCAN", "program": "dft", "known_error": "Those of linear gold(I) were 11 to 38% too small, and those of square-planar gold(III) up to 1.9 mm/s off, most of all where the measured one is near zero. These runs use the DFT code's usual PAW data, as the ground state did."}, "notes": ["The hyperfine field rests on the calculated magnetic order, leaves out its orbital and dipolar parts, which can be as large, and isn't given as a value. It has hardly been tested at this nucleus, and may be several times off.", "Spin–orbit coupling is left out, which can move the gradients at and beside Au. In our tests it moved some heavy elements' by next to nothing, and Bi's in Bi₂Se₃ by over half.", "The gradients are those of the magnetic state, whose order, uneven filling of the orbitals or slight distortion can give a site a gradient or an asymmetry that the structure's symmetry forbids.", "The remaining notes are on the crystal's structure and ground state.", "r²SCAN puts the magnetic metals Cr, Fe and Co too low in energy beside many of their compounds, so one that has been made can seem unstable, most of all where that element is among its competing phases.", "r²SCAN can give a metal moments that are too large, or that the real one lacks, and can choose the wrong order."], "structure": {"cell": {"a": 5.627, "c": 7.74}, "sites": [["Fe", "2a", 0, 0, 0], ["Pd", "2b", 0, 0, 0.5], ["Pd", "8f", 0.25, 0.25, 0.25], ["Au", "4c", 0, 0.5, 0]], "relaxed_in": "r²SCAN", "starting_structure": "a calculated one from the Alexandria database"}, "values": {"sites": {"Au": {"isomer_shift_mm_per_s": null, "quadrupole_splitting_mm_per_s": 0.85, "Vzz_1e21_V_per_m2": 7.94, "asymmetry": 0.27, "Vzz_axis": "at right angles to c (towards a neighbouring Fe)", "contact_hyperfine_field_T": null}}}, "ground_state": {"method": "r²SCAN", "program": "dft", "energy_above_hull_meV_per_atom": 48, "magnetic_order": "ferromagnetic"}, "notes_on_the_results": {"notes": ["The parameters are for atoms at rest. Velocities are for the γ ray of 77.3 keV. The splitting has the sign of eQVzz, for the ground level's tabulated quadrupole moment Q of +547 mb (Stone, IAEA, INDC(NDS)-0833, 2021).", "At Au the isomer shift comes out as +1.60 mm/s.", "At Au the calculation gives a contact hyperfine field of −25.2 T, counted as positive along the crystal's net spin moment.", "By Löwdin's projections in the DFT code, Au's d orbitals hold 9.70 electrons, and dxy + dx²−y² − (dxz + dyz)/2 − dz² is +0.02, with z along the axis of Vzz. These counts move charge from anions to cations, so they compare only between sites with like neighbours, and to about 0.03 electron. A positive imbalance makes Vzz more positive, but uneven p orbitals, which aren't counted, often outweigh it.", "The isomer shift is against a source in Pt, from the density at the nucleus by a straight line that is fitted to the measured shifts of 12 sites. It misses those by nearly a fifth of their range, so the shift isn't given as a value."]}, "run_times": {"this_property": ["r²SCAN single point with electric field gradients (8 atoms, 15×15×15 k-mesh, spin-polarised): 1.7 min on 16 vCPUs (Intel Xeon).", "r²SCAN single point with electric field gradients on a coarser k-mesh as a check (8 atoms, 1,536 k-points, spin-polarised): 3.3 min on 4 vCPUs (Intel Xeon).", "r²SCAN single point (8 atoms, 10×10×10 k-mesh, spin-polarised): 36 s on 16 vCPUs (AMD EPYC).", "Together these used 50 vCPU-minutes."]}}